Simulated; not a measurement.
{"formula": "CsAcTiO4", "space_group": "P2_1/m", "property": "effective masses", "method": {"name": "r²SCAN without spin–orbit coupling or phonons, as the bare bands' conductivity masses, averaged over each edge's carriers at 300 K", "program": "The DFT code and BoltzTraP2 26.3.1"}, "notes": ["A carrier's mass is the harmonic mean over directions.", "The distance to the next band is the least at one k-point, among the states within 0.1 eV of the edge.", "Spin–orbit coupling on its heavy atoms can change the masses markedly.", "Values are capped at 50 mₑ. A heavier mass is only rough, and the interpolation's noise can make it far too light.", "Coordinates of k are in the reciprocal axes of the conventional cell.", "The remaining notes are on the crystal's structure and ground state.", "In a wide-gap oxide of Ti, V, Nb, Ta, Mo or W, the gap in r²SCAN is typically 0 to 15% below the measured edge of absorption, by our tests."], "caution": "Some of these results are doubtful; see the notes after them.", "values": {"electron_mass_mₑ": 0.6, "electron_masses_by_direction_mₑ": {"at 2° from the normal to the bc plane": 0.52, "along b": 0.53, "at 2° from c": 0.8}, "electron_density_of_states_mass_mₑ": 0.59, "effective_density_of_conduction_states_at_300_K_per_cm3": 1.1e+19, "conduction_bottom_at": "Γ", "distance_to_the_next_conduction_band_eV": 0.42, "hole_mass_mₑ": 6.9, "hole_masses_by_direction_mₑ": {"along b": 3.0, "at 5° from a": 11, "at 5° from the normal to the ab plane": "over 50"}, "hole_density_of_states_mass_mₑ": 12, "effective_density_of_valence_states_at_300_K_per_cm3": 1.1e+21, "valence_top_at": "near k = (0, 0.31, 0)", "distance_to_the_next_valence_band_eV": 0.0}, "structure": {"cell": {"a": 6.365, "b": 6.136, "c": 8.116, "beta": 106.58}, "sites": [["Cs", "2e", 0.1952, 0.25, 0.4249], ["Ac", "2e", 0.2806, 0.25, 0.945], ["Ti", "2e", 0.7458, 0.25, 0.8365], ["O", "2e", 0.9295, 0.25, 0.7021], ["O", "2e", 0.9352, 0.25, 0.0474], ["O", "4f", 0.4419, 0.5207, 0.1735]], "relaxed_in": "r²SCAN", "starting_structure": "a calculated one from the Alexandria database"}, "ground_state": {"method": "r²SCAN", "program": "dft", "energy_above_hull_meV_per_atom": 68, "magnetic_order": "none"}, "notes_on_the_results": {"notes": ["Holes, whose edge lies at a point near k = (0, 0.31, 0): 2.96 mₑ along b, 11.4 at 5° from a and 80 at 5° from the normal to the ab plane, with a harmonic mean of 6.86. Their density-of-states mass, with all bands and valleys, is 12.2 mₑ. At the edge's own wavevector, the next band lies 0.17 eV lower. Among the states within 0.1 eV of the edge, that vertical distance falls to zero."], "on_the_method": {"known_error": "We have no test on bands as narrow as its holes', whose masses depend strongly on the functional, and whose real carriers often hop as small polarons, while in our tests the electrons' masses of 12 semiconductors were 8% off HSE06's."}}, "run_times": {"this_property": ["r²SCAN single point with band energies, 5 runs (14 atoms, 36 k-points): from 14 s (bands at 56 k-points) to 68 s (bands at 293 k-points) on 16 vCPUs, summing to 3.0 min.", "r²SCAN single point with band energies (14 atoms, 36 k-points, bands at 40 k-points): 43 s on 4 vCPUs (Intel Xeon).", "BoltzTraP2, band interpolation and Boltzmann transport (14 atoms, 8 bands, 606 irreducible k-points): 28 s on 4 vCPUs (Intel Xeon).", "Together these used 52 vCPU-minutes."]}}